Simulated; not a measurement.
{"formula": "CaSn4Se5", "space_group": "Immm", "property": "electric field gradients and quadrupole couplings", "method": {"name": "r²SCAN+rVV10", "program": "dft", "known_error": "In our tests on 74 crystals, 83 quadrupole couplings of various elements lay typically 10% from the measured ones, and within 25% four times in five, though small ones can be far off."}, "notes": ["The gradients are for atoms at rest. Vzz is the tensor's principal value of largest size. A coupling is the size of eQVzz/h, for the isotope's tabulated quadrupole moment Q (Stone, IAEA, INDC(NDS)-0833, 2021). A site's number counts its element's sites in the structure's order.", "Spin–orbit coupling is left out, which can move the gradients at and beside Sn. In our tests it moved some heavy elements' by next to nothing, and Bi's in Bi₂Se₃ by over half."], "caution": "Some of these results are doubtful; see the notes after them.", "structure": {"cell": {"a": 4.233, "b": 5.978, "c": 21.226}, "sites": [["Ca", "2a", 0, 0, 0], ["Sn", "4i", 0, 0, 0.2006], ["Sn", "4i", 0, 0, 0.4007], ["Se", "2d", 0.5, 0, 0.5], ["Se", "4j", 0.5, 0, 0.0978], ["Se", "4j", 0.5, 0, 0.2999]], "relaxed_in": "r²SCAN+rVV10", "starting_structure": "a calculated one from the Alexandria database"}, "values": {"sites": {"Ca": {"Vzz_1e21_V_per_m2": 0.32, "asymmetry": 0.61, "Vzz_axis": "along b (towards a neighbouring Se)", "isotope": "43Ca", "quadrupole_coupling_size_MHz": 0.312, "highest_NQR_line_MHz": 0.064}, "Sn1": {"Vzz_1e21_V_per_m2": -2.98, "asymmetry": 0.17}, "Sn2": {"Vzz_1e21_V_per_m2": -1.25, "asymmetry": 0.15}, "Se1": {"Vzz_1e21_V_per_m2": -16.5, "asymmetry": 0.01}, "Se2": {"Vzz_1e21_V_per_m2": 8.95, "asymmetry": 0.19}, "Se3": {"Vzz_1e21_V_per_m2": 0.78, "asymmetry": 0.83}}}, "ground_state": {"method": "r²SCAN+rVV10", "program": "dft", "energy_above_hull_meV_per_atom": 51, "magnetic_order": "none"}, "notes_on_the_results": {"notes": ["Where the asymmetry is near 1, Vzz's sign and axis say little.", "The remaining notes are on the crystal's structure and ground state.", "In r²SCAN+rVV10, a gap as narrow as this crystal's is often half the real one, or less."]}, "run_times": {"this_property": ["r²SCAN+rVV10 single point with electric field gradients (10 atoms, 200 k-points): 26 s on 4 vCPUs (AMD EPYC)."]}}